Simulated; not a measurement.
{"formula": "BiCuOSe", "space_group": "P4/nmm", "property": "relaxed structure and ground state", "method": {"name": "BEEF-vdW", "program": "VASP 6.6.1", "in_general": "The crystal is relaxed with density functional theory in VASP, a plane-wave PAW code, using BEEF-vdW, a nonlocal van der Waals functional that was trained on molecules, solids and surfaces, with spin. DFT starts from a learned potential's guess (PET-MAD or PET-OMat) where that lies near the starting structure, and from the starting structure too where the guess goes far. A few collinear magnetic orders are tried wherever a moment survives, and the relaxation keeps the starting symmetry unless such an order lowers it. All this is at 0 K, for perfectly ordered crystals, without zero-point energy, spin–orbit coupling or a Hubbard U. VASP gives the energies, forces and stresses, and our own optimiser moves the atoms and the cell, with the stress corrected for the finite cutoff.", "caveats": ["Spin–orbit coupling, which is left out, may narrow or close this gap. In our tests on 266 insulators with bismuth, pooled over methods from PBE and r²SCAN to hybrids and G₀W₀, it took 0.45 eV off the gap in the median, and up to 1.7."]}, "values": {"volume_Å3_per_atom": 18.26, "density_g_per_cm3": 8.36, "formation_energy_eV_per_atom": -0.65, "band_gap_eV": 0.31, "least_direct_gap_eV": 0.35, "magnetic_order": "none"}, "structure": {"origin_choice": 2, "cell": {"a": 3.985, "c": 9.197}, "sites": [["Bi", "2c", 0.25, 0.25, 0.3619], ["Cu", "2a", 0.75, 0.25, 0], ["O", "2b", 0.75, 0.25, 0.5], ["Se", "2c", 0.25, 0.25, 0.8256]], "relaxed_in": "BEEF-vdW", "starting_structure": "a calculated one from the Materials Project", "before_relaxation": {"space_group": "P4/nmm", "origin_choice": 2, "cell": {"a": 3.95, "c": 9.068}, "sites": [["Bi", "2c", 0.25, 0.25, 0.3602], ["Cu", "2a", 0.75, 0.25, 0], ["O", "2b", 0.75, 0.25, 0.5], ["Se", "2c", 0.25, 0.25, 0.8272]]}}, "notes_on_the_results": {"notes": ["Relaxed BiCuOSe: space group P4/nmm, 8 atoms in the primitive cell, 18.26 Å³ per atom, 8.36 g/cm³", "Neighbours: Bi has 4 O at 2.36 Å and 4 Se at 3.30 Å. Cu has 4 Se at 2.56 Å and 4 Cu at 2.82 Å [CuSe₄ tetrahedron, angles 102 to 113°]. O has 4 Bi at 2.36 Å. Se has 4 Cu at 2.56 Å and 4 Bi at 3.30 Å. The shortest Bi–Bi distance is 3.79 Å and Bi–Cu 3.88 Å.", "The strongest bonds, judged by their lengths, form layers, but the longer bonds between those, of which the shortest is Bi–Se at 3.30 Å, add up to enough for the network to count as three-dimensional.", "Formation energy: −0.650 eV per atom, from rhombohedral Bi (space group R-3m), fcc Cu (space group Fm-3m), O₂ molecules and trigonal Se (space group P3_121).", "Magnetism: no moments survive from a start with parallel spins.", "Band gap (BEEF-vdW): 0.31 eV, indirect, from a point near k = (0.27, 0, 0.5) to Z. The least direct gap is 0.35 eV, at Z. Spin–orbit coupling, which is left out, may narrow or close this gap. In our tests on 266 insulators with bismuth, pooled over methods from PBE and r²SCAN to hybrids and G₀W₀, it took 0.45 eV off the gap in the median, and up to 1.7. Here k is in the reciprocal axes of the conventional cell."]}, "run_times": {"this_calculation": ["VASP, BEEF-vdW single point, 2 runs (8 atoms): 30 s (128 k-points) and 39 s (32 k-points, spin-polarised, light settings) on 16 vCPUs (Intel Xeon).", "The learned potential PET-OMat, finite-difference Hessian to precondition DFT's relaxation, 2 runs (8 atoms): 7 to 8 s each on 4 vCPUs (Intel Xeon).", "VASP, BEEF-vdW relaxation, 2 runs (8 atoms): 78 s (64 k-points, 4 steps) and 3.0 min (128 k-points, 3 steps) on 16 vCPUs.", "VASP, BEEF-vdW single point with band energies (8 atoms, 128 k-points, bands at 143 k-points): 87 s on 16 vCPUs (Intel Xeon).", "Together these used 1.9 vCPU-hours."]}}